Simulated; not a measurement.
{"formula": "ZnZrN2", "space_group": "P3m1", "property": "point defect", "of": {"defect": "Zr vacancy"}, "method": {"name": "HSE06 supercell at one k-point, with the atoms held where r²SCAN left them after a search in PBEsol, and corrected for its size", "program": "VASP 6.6.1, with our DFT code for the band gap and the permittivities, and pydefect 0.10.1 for the correction", "known_error": "This sort of defect wasn't checked systematically, but donors' levels deeper than 0.1 eV were 0.3 eV from measured ones on average, and anion vacancies' 0.5 eV."}, "notes": ["Charges from +4 to −4 were calculated, in a supercell of 72 atoms whose images lie 9.8 Å apart. There, at one mean-value k-point, away from Γ, VASP relaxed 64 defect structures with PBEsol, and then, with r²SCAN, the best at each charge that the defect held. A relaxation stops, often at its first step in the second functional, once it is predicted to gain under 4 meV more in the first or 8 meV in the second, and that gain is counted. One that runs out of steps may have up to 50 meV left. The size correction (after Kumagai and Oba) uses a static permittivity of 14 to 48 by axis.", "At a charge of −2 or above, the vacancy's holes can bond the anions around it in many ways. So further starting structures brought those anions together, or moved one towards the empty site. The most promising new structures, if any, were also relaxed in r²SCAN, and count where it finds them clearly lower. A still lower one isn't ruled out.", "Only the nearest neighbours are listed, so longer bonds may be left out.", "The remaining notes are on the crystal's structure and ground state.", "The gap in r²SCAN is typically 20 to 30% too narrow, by our tests."], "caution": "Some of these results are doubtful; see the notes after them.", "values": {"host_band_gap_eV": 3.21, "stable_charges": null, "transition_levels": [{"charges": "+4/+2", "above_valence_band_eV": null, "below_conduction_band_eV": null}, {"charges": "+2/-4", "above_valence_band_eV": null, "below_conduction_band_eV": null}]}, "structure": {"cell": {"a": 3.279, "c": 5.274}, "sites": [["Zn", "1a", 0, 0, 0], ["Zr", "1b", "1/3", "2/3", 0.4479], ["N", "1a", 0, 0, 0.6332], ["N", "1c", "2/3", "1/3", 0.1898]], "relaxed_in": "r²SCAN", "starting_structure": "a calculated one from the Materials Project"}, "ground_state": {"method": "r²SCAN", "program": "our DFT code", "energy_above_hull_meV_per_atom": 0, "magnetic_order": "none"}, "notes_on_the_results": {"notes": ["VASP then ran HSE06 on eight of the defect's structures and on the perfect cell, with the atoms held. Those are the states that were stable in r²SCAN or might become so, and the hybrid hasn't tested any other charge. The valence-band top is the perfect cell's highest level, moved by r²SCAN's step from its k-point to the true top, and the gap of 3.2 eV is HSE06's by our DFT code.", "As the Fermi level rises through the gap, the defect's charge seems to go from +4 to +2, then −4. (+4/+2) isn't settled: at a charge of +3, its electron might trap itself in so polar a crystal, and no distortion that would trap it was calculated. Whatever that state's energy, the charges +4 and +2 cross 0.53 eV above the valence-band top and 2.68 eV below the conduction-band bottom. The charge of +2 may not be stable at all, since the state at a charge of +3 may lie lower. (+2/−4) isn't settled: at a charge of −1, its hole might trap itself in so polar a crystal, and no distortion that would trap it was calculated. The charge of +2 may not be stable at all, since the state at a charge of −1 may lie lower.", "Counting from the valence-band top, the study from r²SCAN's energies, in the same gap, has (+4/+2) unsettled at 0.54 eV; (+2/−4) unsettled at 1.21 eV.", "At a charge of −4, its 6 nearest N (at first 2.13 to 2.33 Å away) move about 0.2 Å outwards. At a charge of +2, one N atom nearby moves 1.9 Å, and then has 2 N at 1.32 Å. At a charge of +4, one N atom nearby moves 2.5 Å, into the empty site, and then has 2 N at 1.19 Å.", "At a charge of +4, HSE06 leaves a force of 1.3 eV/Å, net of any in the perfect cell, on an atom, so that state might gain up to some tenths of an eV by relaxing.", "These further numbers aren't settled. By HSE06's own states, at +4, +2, +1, 0, −2, −3 and −4, (+2/−4) lies 1.30 eV above the valence-band top.", "The study in r²SCAN has these doubts, which the hybrid hasn't tested. With the Fermi level at the conduction-band bottom, Zn on Zr's site and a distant vacancy of Zn together cost 1.3 eV less, so there this vacancy may turn into such a pair.", "HSE06 often makes so wide a gap too narrow, by a few tenths of an eV or, in the widest, by over 2 eV, so levels may lie further from one edge or both than is given, and one just inside the true gap may be missed."]}, "run_times": {"this_property": ["Our DFT code, r²SCAN single point (4 atoms, 240 k-points): 5 s on 4 vCPUs (AMD EPYC).", "Our DFT code, HSE06 single point with band energies, 2 runs (4 atoms, 240 k-points): 15 s (bands at 1 k-point) and 16 s (bands at 2 k-points) on 16 vCPUs (AMD EPYC).", "Our DFT code, r²SCAN single point with band energies (4 atoms, 450 k-points, bands at 4 k-points): 5 s on 4 vCPUs (AMD EPYC).", "Our DFT code, r²SCAN DFPT Γ-point phonons, permittivity and Born charges with their ground state (4 atoms, 240 k-points, further k-points of its own for the field's response): 20 s on 4 vCPUs (AMD EPYC).", "pydefect, finite-size charge corrections, 77 runs: 2 to 9 s each on 4 vCPUs, summing to 3.3 min.", "Its runs, timed or not, include those on the perfect crystal, and the semilocal search for the defect's structures."]}}